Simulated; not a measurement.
{"formula": "Zn2MnTaO6", "space_group": "P1", "property": "refractive index and optical absorption", "method": {"name": "r²SCAN+U by independent particles, moved to HSE06's gap, without excitons, local fields, phonons or spin–orbit coupling", "program": "dft", "known_error": "We have no test on magnets, and in our tests on 54 other crystals with direct gaps over 1.2 eV, it missed the refractive index measured below the gap by 3% on average."}, "notes": ["In a magnet one shift for all transitions is crude, and those within an ion's own shell, which colour many such crystals, are missing.", "The onsets share the error of HSE06's gap. In our tests on 44 magnetic insulators of 3d metals, HSE06 missed the measured gap, mostly an edge of absorption, by 0.7 eV on average, and was usually too wide.", "The remaining notes are on the crystal's structure and ground state.", "In our tests on oxides, the gap in r²SCAN with a U missed measured ones by 0.5 eV on average, and was about as often too wide as too narrow.", "r²SCAN+U can choose the wrong magnetic order, or give one to a crystal that really has none."], "structure": {"cell": {"a": 5.063, "b": 5.193, "c": 5.382, "alpha": 63.14, "beta": 89.75, "gamma": 61.9}, "sites": [["Zn", "1a", 0, 0, 0], ["Zn", "1a", 0.499, 0.017, 0.459], ["Mn", "1a", 0.7733, 0.4603, 0.3181], ["Ta", "1a", 0.2698, 0.4644, 0.8115], ["O", "1a", 0.0275, 0.5798, 0.0883], ["O", "1a", 0.1905, 0.9177, 0.6325], ["O", "1a", 0.3734, 0.9916, 0.0978], ["O", "1a", 0.5442, 0.3076, 0.587], ["O", "1a", 0.6637, 0.2978, 0.1038], ["O", "1a", 0.8992, 0.5745, 0.58]], "relaxed_in": "r²SCAN+U (U = 1.7 eV on Mn)", "starting_structure": "a calculated one from the Alexandria database"}, "values": {"refractive_index_at_long_wavelengths": 2.15, "electronic_permittivity": 4.64, "refractive_index_at_589_nm": 2.23, "refractive_index_at_589_nm_by_polarisation": {"at 62° from a": 2.11, "at 9° from c": 2.27, "at 29° from a": 2.29}, "birefringence_at_long_wavelengths": 0.153, "birefringence_at_589_nm": 0.183, "abbe_number": 20, "onset_of_direct_absorption_at_1_per_μm_eV": 3.07, "onset_above_band_gap_eV": 0.33, "onset_of_direct_absorption_at_10_per_μm_eV": 4.06, "direct_absorption_at_589_nm_per_μm": 0, "efficiency_of_an_ideal_solar_cell_0.5_μm_thick_by_direct_absorption_percent": 3.2}, "ground_state": {"method": "r²SCAN+U", "program": "dft", "energy_above_hull_meV_per_atom": 56, "magnetic_order": "antiferromagnetic"}, "notes_on_the_results": {"notes": ["Every transition is moved up by 1.43 eV, which makes the least direct gap 2.99 eV, as in HSE06. The band gap in HSE06 is 2.74 eV, and without phonons nothing is absorbed between the two.", "The transition across r²SCAN+U's least direct gap is weak: its Kane energy 2|p|²/m is 0.03 eV, as a mean over polarisations. The first transition at that point whose mean Kane energy is 1 eV or more lies 2.78 eV higher.", "Some polarisation reaches 1 per μm at 3.01 eV, and at 3.35 eV all of them do, a spread of 0.34 eV. The first polarisation lies at 19° from c and the last at 59° from b, 77° apart.", "Up to 10 eV, the mean ε₂, smoothed by 0.1 eV, has peaks of 2.3 at 4.4 eV and 6.4 at 6.8 eV.", "Sunlight (AM1.5G) offers 3.6 mA/cm² above the band gap of 2.74 eV, of which a film 500 nm thick on a mirror, with no reflection at its front, absorbs 1.4 by direct transitions. With only the radiative loss of a perfect absorber with that gap, a film's efficiency would be 3.2%."]}, "run_times": {"this_property": ["HSE06 single point with band energies (20 atoms, 32 k-points, bands at 2 k-points, spin-polarised): 63 s on 16 vCPUs (AMD EPYC).", "r²SCAN+U single point with independent-particle optics (20 atoms, 192 k-points, 159 bands, k·p interpolation between the k-points, spin-polarised): 2.9 min on 16 vCPUs (AMD EPYC).", "r²SCAN+U single point with independent-particle optics (20 atoms, 192 k-points, 1 k-point for the optics, 47 empty bands, spin-polarised): 65 s on 16 vCPUs (AMD EPYC).", "Together these used 81 vCPU-minutes."]}}